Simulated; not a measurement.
{"formula": "Ga2Se3", "space_group": "Cc", "property": "relaxed structure and ground state", "method": {"name": "revPBE+D3", "program": "dft", "in_general": "The crystal is relaxed with density functional theory in a plane-wave PAW code, using revPBE+D3, with spin. That is revPBE, a GGA functional, with the D3(BJ) correction for dispersion forces. DFT starts from a learned potential's guess (PET-MAD or PET-OMat) where that lies near the starting structure, and from the starting structure too where the guess goes far. A few collinear magnetic orders are tried wherever a moment survives, and the relaxation keeps the starting symmetry unless such an order lowers it. All this is at 0 K, for perfectly ordered crystals, without zero-point energy, spin–orbit coupling or a Hubbard U."}, "structure": {"cell": {"a": 6.642, "b": 11.548, "c": 6.626, "beta": 108.99}, "sites": [["Ga", "4a", 0, 0.0858, 0], ["Ga", "4a", 0.0297, 0.2533, 0.504], ["Se", "4a", 0.127, 0.4215, 0.3555], ["Se", "4a", 0.1392, 0.266, 0.8946], ["Se", "4a", 0.1753, 0.0786, 0.3898]], "relaxed_in": "revPBE+D3", "starting_structure": "a measured one from the Crystallography Open Database", "before_relaxation": {"space_group": "Cc", "cell": {"a": 6.66, "b": 11.65, "c": 6.66, "beta": 108.12}, "sites": [["Ga", "4a", 0, 0.0798, 0], ["Ga", "4a", 0.0301, 0.2568, 0.5033], ["Se", "4a", 0.1312, 0.4207, 0.3632], ["Se", "4a", 0.1411, 0.2572, 0.8927], ["Se", "4a", 0.1678, 0.0818, 0.3884]]}}, "values": {"volume_Å3_per_atom": 24.03, "density_g_per_cm3": 5.2, "formation_energy_eV_per_atom": -0.568, "band_gap_eV": 1.2, "least_direct_gap_eV": 1.2, "magnetic_order": "none"}, "measured": ["Measured at an unlisted temperature: a = 6.660 Å, b = 11.650 Å, c = 6.660 Å and β = 108.12° (Acta Crystallographica C 39, 968, 1983; COD 2020137). The relaxed volume is 2.1% smaller. In the measured cell, the relaxed fractional coordinates put every atom within 0.11 Å of its measured place."], "notes_on_the_results": {"notes": ["Relaxed Ga₂Se₃: space group Cc, 10 atoms in the primitive cell, 24.03 Å³ per atom, 5.20 g/cm³", "Neighbours: Ga1 has 4 Se (1 at 2.35, 2 at 2.46 and 1 at 2.47 Å) [GaSe₄ tetrahedron, angles 100 to 120°]. Ga2 has 4 Se at 2.36 to 2.47 Å [GaSe₄ tetrahedron, angles 104 to 111°]. Se1 has 2 Ga at 2.35 and 2.36 Å (101° apart). Se2 has 3 Ga (1 at 2.45 and 2 at 2.47 Å). Se3 has 3 Ga at 2.46 Å. The shortest Ga–Ga distance is 3.64 Å.", "Formation energy: −0.568 eV per atom, from α-Ga (space group Cmce) and trigonal Se (space group P3_121).", "Magnetism: no moments survive from a start with parallel spins.", "Band gap (revPBE+D3): 1.20 eV, direct, at Γ."]}, "run_times": {"this_calculation": ["revPBE+D3 single point, 2 runs (10 atoms): 20 s (36 k-points, spin-polarised) and 38 s (192 k-points) on 4 vCPUs.", "revPBE+D3 relaxation (10 atoms, 36 k-points, 6 steps): 28 s on 4 vCPUs (Intel Xeon).", "revPBE+D3 single point with band energies, 2 runs (10 atoms, 36 k-points): 8 s (bands at 5 k-points) and 21 s (bands at 75 k-points) on 4 vCPUs (AMD EPYC).", "s-dftd3, D3 dispersion energies at several volumes (10 atoms): 1 s on 4 vCPUs (AMD EPYC).", "Together these used 7.7 vCPU-minutes."]}}